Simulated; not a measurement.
{"formula": "Ag2SiS3", "space_group": "P2_1/c", "property": "vacancy", "of": {"defect": "Ag vacancy", "site": ["Ag", "4e", 0.0109, 0.1094, 0.3932], "charge": 0}, "method": {"name": "r²SCAN supercell, relaxed in a fixed cell", "program": "dft", "known_error": "In 25 pure metals the vacancy's energy was 0.3 eV from the measured one on average and up to 1.1 eV off, and five vacancies other than O's in compounds with a gap were 0.2 to 1.1 eV too low; no alloy or metallic compound was checked, and of magnetic compounds only two oxides, whose O vacancies were 0.3 and 0.9 eV too high."}, "notes": ["It is in a supercell of 96 atoms that repeats every 13.3 Å.", "In the compound the chemical potential of Ag is at most its element's, and wherever it is lower, the vacancy costs less by as much.", "Only the neutral defect was calculated, though in a crystal with a gap a charged one may cost less.", "An element's sites are numbered in the order in which the structure lists them.", "The remaining notes are on the crystal's structure and ground state.", "r²SCAN puts Cu's and Ag's filled d levels too high, so such a compound's gap is typically 0.6 to 1.1 eV too narrow, and can close."], "caution": "The crystal's structure or ground state is in some doubt; see the notes after the results.", "values": {"formation_energy_with_its_atom_put_in_its_element_eV": 0.44, "the_same_with_no_atom_moved_eV": 1.06, "element_as": "fcc Ag (space group Fm-3m)", "change_of_net_moment_muB": 1.0}, "structure": {"cell": {"a": 6.64, "b": 6.655, "c": 13.234, "beta": 118.14}, "sites": [["Ag", "4e", 0.0109, 0.1094, 0.3932], ["Ag", "4e", 0.2572, 0.5299, 0.7519], ["Si", "4e", 0.3441, 0.6547, 0.4992], ["S", "4e", 0.0582, 0.7493, 0.3481], ["S", "4e", 0.3483, 0.1704, 0.0204], ["S", "4e", 0.3896, 0.7024, 0.1494]], "relaxed_in": "r²SCAN", "starting_structure": "a calculated one from the Materials Project"}, "ground_state": {"method": "r²SCAN", "program": "dft", "energy_above_hull_meV_per_atom": 3, "magnetic_order": "none"}, "notes_on_the_results": {"notes": ["Of the sites that DFT relaxed, the cheapest is Ag1.", "Relaxing moves the nearest atoms: 3 S by 0.19 Å inwards on average. The distances that shorten by 0.4 Å or more, to under 3.6 Å, are 2 Ag–S from 3.77 to 2.57 Å, 1 Ag–S from 4.25 to 3.08 Å and 2 Ag–Si from 3.63 to 3.21 Å. One further Ag atom moves by 1.6 Å.", "The crystal's gap in r²SCAN is 1.85 eV, and the vacancy leaves 1.0 empty states in it, about 0.4 eV above the valence band.", "A learned potential (PET-OMat) gave DFT its first guesses, and found no other low minimum by pushing the atoms around this vacancy. From the undistorted crystal, DFT reached the same energy. Also relaxed: Ag2, 0.45 eV higher (its largest move is Ag's 0.62 Å and its shortest new contact is Ag–S at 2.63 Å).", "The remaining notes are on the crystal's structure and ground state.", "Learned potentials relaxed some other structures of this formula and put them higher, and DFT didn't calculate them, so one may still be lower."]}, "run_times": {"this_property": ["The learned potential PET-OMat, relaxations of a supercell with a vacancy (95 atoms, 2 defect positions): 2.3 min on 16 vCPUs (Intel Xeon).", "r²SCAN relaxation in a fixed cell, 7 runs (4 k-points): from 47 s (96 atoms, 5 steps) to 99 s (95 atoms, 10 steps) on 16 vCPUs (AMD EPYC), summing to 8.0 min.", "r²SCAN single point, 13 runs: from 28 s (95 atoms, 4 k-points) to 1.7 min (95 atoms, 8 k-points, spin-polarised) on 16 vCPUs (AMD EPYC), summing to 14 min.", "r²SCAN single point, 2 runs (24 atoms): 14 s (16 k-points) and 21 s (32 k-points) on 4 vCPUs (AMD EPYC).", "Together these used 6.6 vCPU-hours.", "Its runs, timed or not, include those on the perfect crystal, but not any shared ones behind its element's energy."]}}